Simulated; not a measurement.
{"material": "amorphous Pb₅₀Zr₅₀ oxide", "nominal_atomic_percent": {"O": 60.0, "Pb": 20.0, "Zr": 20.0}, "how_its_cells_were_made": "The learned potential PET-MAD-S 1.6 cooled 6 melts of about 100 atoms (starting temperature 3700 to 4400 K) at 82 to 97 K/ps, with its pressure corrected to DFT's, to 45% of their starting temperature, and then to 300 K in a few ps. VASP, in r²SCAN+rVV10 without spin, then relaxed each glass's atoms and volume at 0 K. Springs kept the hot anions from pairing. So fast a quench leaves more disorder than a real glass has, and the composition may really crystallise or unmix.", "cell": "Number 3 of 6. One cell's values scatter about the glass's.", "atoms_in_the_cell": {"O": 60, "Pb": 20, "Zr": 20}, "structure": {"method": "A learned potential's quench, last relaxed in r²SCAN+rVV10 by our DFT code.", "cubic_cell_side_angstrom": 11.928, "positions_angstrom": {"O": [[10.22, 6.97, 10.04], [7.7, 7.54, 10.94], [11.02, 2.24, 7.95], [9.01, 11.58, 5.43], [7.97, 5.62, 0.97], [1.23, 3.27, 1.82], [3.02, 10.22, 3.85], [3.36, 8.74, 1.62], [0.61, 4.4, 9.46], [2.24, 1.32, 11.47], [6.42, 0.11, 4.96], [6.07, 8.81, 8.99], [8.33, 1.99, 2.88], [4.03, 6.97, 5.16], [4.95, 10.3, 11.52], [7.9, 6.98, 8.13], [6.18, 0.34, 2.42], [9.45, 4.44, 3.22], [5.4, 6.9, 2.88], [0.87, 0.23, 1.93], [10.39, 2.0, 1.25], [9.98, 4.3, 11.59], [10.47, 8.55, 7.62], [6.34, 3.59, 7.8], [11.85, 11.37, 6.33], [0.97, 7.57, 8.95], [1.72, 1.12, 8.7], [5.58, 6.09, 7.99], [0.46, 10.9, 9.47], [4.41, 1.56, 4.2], [7.38, 2.92, 0.47], [0.2, 9.62, 2.21], [9.27, 4.99, 6.09], [10.95, 9.29, 4.69], [3.82, 7.21, 9.8], [11.89, 2.16, 10.74], [2.58, 4.48, 11.24], [1.83, 7.37, 11.45], [3.25, 4.9, 3.2], [8.74, 10.54, 2.79], [3.59, 3.13, 8.86], [9.03, 1.98, 9.96], [7.68, 2.59, 5.51], [3.28, 9.79, 9.53], [5.64, 9.65, 3.9], [5.23, 7.38, 11.84], [5.95, 3.81, 3.18], [4.14, 4.29, 5.7], [4.11, 0.38, 9.62], [6.77, 5.11, 10.35], [2.77, 5.72, 7.95], [2.05, 10.25, 11.81], [7.15, 11.68, 10.0], [1.93, 7.55, 3.75], [9.87, 11.4, 8.13], [3.62, 11.84, 1.93], [6.78, 5.8, 5.5], [8.2, 9.14, 5.8], [5.52, 11.35, 7.52], [9.1, 4.62, 8.97]], "Pb": [[1.77, 5.44, 1.41], [3.88, 1.1, 7.47], [3.53, 2.75, 2.45], [5.91, 4.65, 0.71], [8.79, 8.73, 9.24], [6.94, 7.89, 1.27], [7.65, 0.72, 7.02], [10.95, 11.29, 3.48], [11.06, 6.45, 7.92], [2.86, 8.26, 7.86], [8.2, 0.33, 1.39], [0.06, 8.75, 10.71], [6.85, 2.5, 10.05], [9.82, 2.99, 4.97], [9.35, 11.76, 10.32], [8.75, 6.26, 4.32], [11.72, 7.82, 3.26], [4.93, 0.52, 0.28], [2.13, 5.68, 5.13], [6.24, 8.08, 6.64]], "Zr": [[0.39, 1.8, 0.84], [9.06, 3.56, 1.42], [10.58, 3.27, 9.6], [5.94, 6.98, 9.87], [6.61, 2.01, 3.94], [3.89, 8.29, 3.55], [7.67, 5.08, 7.41], [2.05, 5.98, 9.88], [5.5, 10.73, 9.42], [10.18, 10.06, 6.38], [11.76, 0.36, 8.01], [1.93, 2.83, 10.04], [2.25, 11.51, 10.18], [2.03, 10.46, 1.93], [7.6, 10.45, 4.4], [3.59, 8.66, 11.47], [5.19, 5.39, 4.24], [8.75, 5.73, 10.81], [4.64, 11.53, 3.68], [4.42, 4.5, 7.63]]}}, "density": {"method": "The volume that VASP's r²SCAN+rVV10 gave after the learned potential's quench.", "known_error": "It was 4% from the measured density (root mean square) in 45 oxide glasses and dense films.", "g_per_cm3": 6.78}, "thermal_conductivity": {"method": "Calculated by the harmonic theory of Allen and Feldman, in r²SCAN+rVV10 without spin, by our plane-wave PAW DFT code. That relaxed the cell's atoms again at its volume, to 0.003 eV/Å, and found its force constants by perturbation theory, at 500 eV and Γ. They were interpolated to 4×4×4 wavevectors, with the long-ranged forces of the Born charges. A mode's diffusivity sums its couplings to the others by the heat flux, and we gave that sum's delta function a Gaussian's standard deviation of 0.89 meV, which is four spacings of the lower half of the modes. The modes have Bose–Einstein statistics, and the structure is frozen at every temperature. Anharmonicity, the long free paths of sound waves, any electrons' heat and a film's interfaces are left out.", "known_error": "It usually reads low, and it failed its check on films. For about 55 bulk oxide glasses at room temperature, it gave a median 0.8 of the measured value, and 0.65 to 1.1 for eight in ten. About a quarter of those were measured as diffusivities, which we multiplied by our own heat capacities. For 19 oxide and nitride films the median was 0.8 too, but that range was 0.5 to 1.6, and it predicted the changes between one laboratory's films no better than assuming none. In–Zn and In–Ga–Zn oxides read 0.45 to 0.75, and no oxide of Hf or Zr could be checked. Other temperatures are nearly unchecked, and the cold values can be much lower still, as Si₃N₄'s was at 100 K.", "at_300_k_w_per_m_k": 0.543, "along_x_y_and_z_at_300_k_w_per_m_k": [0.514, 0.595, 0.52], "by_temperature_w_per_m_k": {"100 K": 0.272, "150 K": 0.379, "200 K": 0.455, "250 K": 0.507, "300 K": 0.543, "400 K": 0.585, "500 K": 0.608, "600 K": 0.622}}, "dielectric_response": {"method": "Perturbation theory in r²SCAN+rVV10 by our DFT code, on a shifted 2×2×2 mesh, with the ions' part from the harmonic modes at Γ. One soft mode can dominate that part in a cell.", "known_error": "These weren't themselves checked against measurements. In 356 oxide cells both constants were a median 2% above those of a method in VASP, whose static constant erred by about 25% against measured oxides. That one was 1.6 to 1.8 times too high for five of nine films with much La or Zr, and only 0.4 to 0.6 of the four highest measured constants, those of Nb₂O₅, SrTa₂O₆, LaLuO₃ and a bismuth borate.", "electronic_dielectric_constant": 4.73, "static_dielectric_constant": 22.2, "mean_born_charges_e": {"O": -2.65, "Pb": 2.96, "Zr": 5.01}}, "run_times": ["r²SCAN+rVV10 relaxation, perturbation theory with a field and Allen–Feldman sums in our DFT code (100 atoms): 1,061 s on 16 vCPUs (AMD EPYC)."]}